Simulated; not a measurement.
{"formula": "MgTaIr2", "space_group": "Pmmm", "property": "optical response and colour of a metal", "method": {"name": "r²SCAN", "program": "dft", "known_error": "In our tests on 21 metals, its reflectance near 633 nm missed the measured one by 4 percentage points in the median, but by 19 to 28 in copper, TiN and AuAl₂, and in an earlier test by 38 in VN."}, "notes": ["The spectrum is that of independent particles, without local fields or spin–orbit coupling. The free electrons' damping isn't calculated, but taken as 0.1 eV. The transitions between bands are smeared by 0.1 eV, and their lifetimes, which would smooth peaks and dips, are left out.", "A reflectance is a flat surface's at normal incidence, and the colour is that of its mirror reflection in daylight. They and ε are means over polarisations. The film is free-standing and has that mean ε, and the sunlight is AM1.5G. The sphere is far smaller than the wavelength, and a value for a range is a mean over photon energy.", "The lowest plasmon is taken as the first energy at which ε₁ rises through zero with an ε₂ under 2, or under 5 if that zero is sharp. The strongest peak of energy loss can lie far higher. Over 8 eV ε₁ often grazes zero, so the plasmon can be many eV wide, and another zero could have counted. Its energy hasn't been tested against measurement."], "caution": "The crystal's structure or ground state is in some doubt; see the notes after the results.", "values": {"unscreened_plasma_energy_of_free_electrons_eV": 5.62, "least_unscreened_plasma_energy_over_polarisations_eV": 2.51, "polarisation_of_plasmon_and_onset": "along b", "lowest_plasmon_eV": 21.66, "interband_onset_eV": null, "reflectance_percent": {"450 nm": 49, "550 nm": 48, "633 nm": 50, "650 nm": 51}, "permittivity_at_633_nm": {"ε1": 7.4, "ε2": 20}, "interband_ε2": {"0.5 eV": 24, "0.75 eV": 14, "1 eV": 15, "1.25 eV": 17, "1.5 eV": 18, "2 eV": 19, "3 eV": 17, "5 eV": 14}, "colour_CIELAB": {"L*": 75, "a*": 2, "b*": 0, "C*": 2}, "sunlight_absorbed_by_an_opaque_piece_percent": 43, "daylight_through_a_10_nm_film_percent": 22, "width_of_hyperbolic_range_eV": 0.55, "absorption_of_a_small_sphere_in_water_um2_per_um3": {"400 to 700 nm": 12, "700 to 1350 nm": 5.4}, "mean_interband_ε2_from_800_to_2500_nm": 17}, "structure": {"cell": {"a": 2.98, "b": 3.459, "c": 6.022}, "sites": [["Mg", "1a", 0, 0, 0], ["Ta", "1c", 0, 0, 0.5], ["Ir", "2t", 0.5, 0.5, 0.2537]], "relaxed_in": "r²SCAN", "starting_structure": "a calculated one from the Alexandria database"}, "ground_state": {"method": "r²SCAN", "program": "dft", "energy_above_hull_meV_per_atom": 52, "magnetic_order": "none"}, "notes_on_the_results": {"notes": ["The free electrons' plasma energy is 5.62 eV (5.8 along a, 7.4 along b and 2.5 along c). The plasmon is given for light polarised along b, where the crystal conducts best. That polarisation's ε₁ first rises through zero at 2.08 eV, but with an ε₂ of 12 that is too damped to count as a plasmon. The lowest zero that is sharp, or has little loss, is the plasmon at 21.66 eV.", "Up to 8 eV, the mean ε₂ of the transitions between bands has a local peak of 20 at 2.2 eV. For light polarised along b, the ε₂ of the transitions between bands is already over 1 at 0.3 eV, the lowest energy that is looked at, so no onset is given. A clear window, in which it stays under 1 just above the plasmon, is looked for only where the plasmon lies under 5 eV.", "At 633 nm, by axis, ε is 6.3 + 19i along a, −1.6 + 12i along b and 18 + 28i along c. Depending on the polarisation, it reflects 48% along a, 48% along b and 55% along c, a contrast of 6 points by the unrounded values.", "The absorption of a small sphere of it in water has no strong, clear peak between 0.5 and 5 eV, but rises to 37 μm² per μm³ by 5 eV. The sphere's plasmon needs ε₁ near −3.5 and a small ε₂.", "From 0.79 eV to 1.34 eV the crystal is hyperbolic: ε₁ is negative for one polarisation and positive for another, and in both larger in size than ε₂. The loss matters least at 0.96 eV, where ε is −18 + 26i along a, −43 + 16i along b and 24 + 13i along c. Its lower end is set by the positive ε₁, and just beyond it ε is 13 + 13i along c. Its upper end is set by the negative ε₁, and just beyond it ε is −15 + 15i along b.", "The remaining notes are on the crystal's structure and ground state.", "The crystal lies 52 meV per atom above another structure of this formula, one from OQMD in space group I4/mmm."]}, "run_times": {"this_property": ["r²SCAN single point with independent-particle optics (4 atoms, 900 k-points, 450-point k-mesh for the optics, 66 bands, k·p interpolation between the k-points): 37 s on 4 vCPUs (Intel Xeon)."]}}